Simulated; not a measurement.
{"formula": "Y2AuGe2", "space_group": "P4/mbm", "property": "plasma frequency and Fermi velocity", "method": {"name": "r²SCAN", "program": "The DFT code and BoltzTraP2 26.3.1", "known_error": "In our tests on 28 metals, its plasma frequencies missed the measured ones by 13% in the median and were mostly too high, most of all in the magnets Fe and FeSn, at 1.7 and 2.6 times the measured."}, "notes": ["BoltzTraP2 interpolated the bands from 110 irreducible k-points. The sums over the Fermi surface are at 300 K, without spin–orbit coupling. The plasma frequency is Drude's, unscreened. All electrons are taken to have one mean free path λ, which isn't calculated. Correlations that make electrons heavier are left out."], "structure": {"cell": {"a": 7.064, "c": 4.272}, "sites": [["Y", "4g", 0.1756, 0.6756, 0], ["Au", "2b", 0, 0, 0.5], ["Ge", "4h", 0.3728, 0.8728, 0.5]], "relaxed_in": "r²SCAN", "starting_structure": "a calculated one from the Alexandria database"}, "values": {"plasma_frequency_eV": 3.76, "rms_fermi_velocity_1e5_m_per_s": 5.25, "resistivity_times_mean_free_path_1e-16_ohm_m2": 19.4, "lowest_plasma_frequency_eV": 3.56, "highest_plasma_frequency_eV": 3.86, "resistivity_times_mean_free_path_along_best_axis_1e-16_ohm_m2": 18.1, "resistivity_times_mean_free_path_along_worst_axis_1e-16_ohm_m2": 20.1}, "ground_state": {"method": "r²SCAN", "program": "dft", "energy_above_hull_meV_per_atom": 62, "magnetic_order": "none"}, "notes_on_the_results": {"notes": ["The plasma frequency is 3.86 eV in the ab plane and 3.56 along c, with a root mean square of 3.76. On their own k-mesh, these sums have 0.42 states per eV and atom at the Fermi level.", "The resistivity times λ is 20.1 × 10⁻¹⁶ Ω m² in the ab plane and 18.1 along c, with a harmonic mean of 19.4."]}, "run_times": {"this_property": ["r²SCAN single point with band energies (10 atoms, 192 k-points, bands at 48 k-points): 15 s on 4 vCPUs (Intel Xeon).", "r²SCAN single point with band energies, 2 runs (10 atoms, 192 k-points): 12 s (bands at 110 k-points) and 15 s (bands at 320 k-points) on 16 vCPUs (AMD EPYC).", "BoltzTraP2, band interpolation and Boltzmann transport, 2 runs (10 atoms, 7 bands): 4 s (110 irreducible k-points) and 5 s (48 irreducible k-points) on 4 vCPUs (AMD EPYC).", "Together these used 8.8 vCPU-minutes."]}}